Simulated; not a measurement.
{"formula": "KBaUCl6", "space_group": "P-31c", "property": "electric field gradients and quadrupole couplings", "method": {"name": "r²SCAN+U (U = 1 eV on uranium)", "program": "dft", "known_error": "In our tests on 74 crystals, none a known magnet or with a U, 83 quadrupole couplings lay typically 10% from the measured ones, but small ones can be far off, and in four salts with nearly degenerate d orbitals Fe's Mössbauer splittings were mostly 1.6 to 3 times too large."}, "notes": ["The gradients are for atoms at rest. Vzz is the tensor's principal value of largest size. A coupling is the size of eQVzz/h, for the isotope's tabulated quadrupole moment Q (Stone, IAEA, INDC(NDS)-0833, 2021).", "Spin–orbit coupling is left out, which can move the gradients at and beside U. In our tests it moved some heavy elements' by next to nothing, and Bi's in Bi₂Se₃ by over half.", "The gradients are those of the magnetic state, whose order, uneven filling of the orbitals or slight distortion can give a site a gradient or an asymmetry that the structure's symmetry forbids. Where it makes a site's atoms differ, the largest is given. An NQR line leaves out the hyperfine field of that order, which would split it.", "The remaining notes are on the crystal's structure and ground state.", "The ground state's moments on uranium are the spins alone, without the orbital moments that spin–orbit coupling brings. The real moments on uranium, and their order, may be quite different, or they may vanish.", "In our tests on UO₂, CeO₂ and CeF₃, the gap in r²SCAN+U was about 1 to 3 eV too narrow (against the measured gaps in Chen and Kaltsoyannis, J. Phys. Chem. C 126, 11426, 2022; Lukens et al., Chemical Science, 2023; and Itoh et al., Journal of Luminescence, 2009).", "With spin–orbit coupling a gap in r²SCAN+U is usually too narrow, so it needn't be nearer the real one than the gap without.", "r²SCAN+U can choose the wrong magnetic order, or give one to a crystal that really has none."], "caution": "The crystal's structure or ground state is in some doubt; see the notes after the results.", "structure": {"cell": {"a": 7.757, "c": 12.423}, "sites": [["K", "2b", 0, 0, 0], ["Ba", "2c", "1/3", "2/3", 0.25], ["U", "2d", "2/3", "1/3", 0.25], ["Cl", "12i", 0.0294, 0.3699, 0.6283]], "relaxed_in": "r²SCAN+U (U = 1 eV on uranium)", "starting_structure": "a calculated one from the Alexandria database"}, "values": {"sites": {"K": {"Vzz_1e21_V_per_m2": 0.68, "asymmetry": 0.0, "isotope": "39K", "quadrupole_coupling_size_MHz": 0.997, "highest_NQR_line_MHz": 0.498}, "Ba": {"Vzz_1e21_V_per_m2": 6.44, "asymmetry": 0.0, "isotope": "137Ba", "quadrupole_coupling_size_MHz": 36.7, "highest_NQR_line_MHz": 18.4}, "U": {"Vzz_1e21_V_per_m2": null}, "Cl": {"Vzz_1e21_V_per_m2": -3.04, "asymmetry": 0.76, "Vzz_axis": "at 83° to its shortest bond (to U)", "isotope": "35Cl", "quadrupole_coupling_size_MHz": 6.02, "highest_NQR_line_MHz": 3.29}}}, "ground_state": {"method": "r²SCAN+U", "program": "dft", "energy_above_hull_meV_per_atom": 79, "magnetic_order": "ferromagnetic", "kind_of_order_is_decided_in_this_method": false}, "notes_on_the_results": {"notes": ["In 10²¹ V/m², Vzz comes out as +9.61 (asymmetry 0.00) at U. That isn't given as a value, since the f shell may be partly filled, and this calculation can't be relied on for which of its orbitals are filled.", "By Löwdin's projections, Cl's p orbital along the axis of Vzz holds 1.88 electrons, and the two across it 1.82 each on average. These counts move charge from anions to cations, so they compare only between sites with like neighbours, and to about 0.03 electron. In our tests an imbalance of under 0.2 electron followed the gradient poorly.", "The remaining notes are on the crystal's structure and ground state.", "The magnetic order is undecided, since the lowest states are too close to rank with confidence. The spins lie 7.7 Å or more apart and hardly couple, so they would be paramagnetic at all but the lowest temperatures.", "The gap depends on the order: in r²SCAN+U and on the same k-points, another state, with opposed spins and no net moment, has a gap that is 0.05 eV wider.", "The electrons with a U may settle in several states, and this is the lowest that a search found in this cell."]}, "run_times": {"this_property": ["r²SCAN+U single point with electric field gradients (18 atoms, 75 k-points, spin-polarised): 23 s on 16 vCPUs (Intel Xeon).", "r²SCAN+U single point (18 atoms, 75 k-points, spin-polarised): 44 s on 16 vCPUs (AMD EPYC).", "Together these used 18 vCPU-minutes."]}}